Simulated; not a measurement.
{"formula": "LaYSbO2", "space_group": "I4mm", "property": "plasma frequency and Fermi velocity", "method": {"name": "r²SCAN", "program": "The DFT code and BoltzTraP2 26.3.1", "known_error": "In our tests on 28 metals, its plasma frequencies missed the measured ones by 13% in the median and were mostly too high, most of all in the magnets Fe and FeSn, at 1.7 and 2.6 times the measured."}, "notes": ["BoltzTraP2 interpolated the bands from 1183 irreducible k-points. The sums over the Fermi surface are at 300 K, without spin–orbit coupling. The plasma frequency is Drude's, unscreened. All electrons are taken to have one mean free path λ, which isn't calculated. Correlations that make electrons heavier are left out."], "structure": {"cell": {"a": 3.942, "c": 13.707}, "sites": [["La", "2a", 0, 0, 0], ["Y", "2a", 0, 0, 0.3288], ["Sb", "2a", 0, 0, 0.6688], ["O", "4b", 0, 0.5, 0.4066]], "relaxed_in": "r²SCAN", "starting_structure": "a calculated one from the Open Quantum Materials Database"}, "values": {"plasma_frequency_eV": 4.38, "rms_fermi_velocity_1e5_m_per_s": 10.3, "resistivity_times_mean_free_path_1e-16_ohm_m2": 26.3, "lowest_plasma_frequency_eV": 0.36, "highest_plasma_frequency_eV": 5.36, "resistivity_times_mean_free_path_along_best_axis_1e-16_ohm_m2": 17.6, "resistivity_times_mean_free_path_along_worst_axis_1e-16_ohm_m2": null}, "ground_state": {"method": "r²SCAN", "program": "dft", "energy_above_hull_meV_per_atom": 44, "magnetic_order": "none"}, "notes_on_the_results": {"notes": ["The plasma frequency is 5.36 eV in the ab plane and 0.36 along c, with a root mean square of 4.38. On their own k-mesh, these sums have 0.15 states per eV and atom at the Fermi level.", "The resistivity times λ is 17.6 × 10⁻¹⁶ Ω m² in the ab plane and 3600 along c, with a harmonic mean of 26.3. A product of over 999 isn't given as a value, since it is only rough, and the k-mesh's noise can make it far too low."]}, "run_times": {"this_property": ["r²SCAN single point with band energies, 5 runs (5 atoms, 400 k-points): from 17 s (bands at 87 k-points) to 29 s (bands at 320 k-points) on 4 vCPUs, summing to 2.0 min.", "r²SCAN single point with band energies, 2 runs (5 atoms, 400 k-points): 12 s (bands at 525 k-points) and 18 s (bands at 1,183 k-points) on 16 vCPUs (AMD EPYC).", "BoltzTraP2, band interpolation and Boltzmann transport, 4 runs (5 atoms, 2 bands): from 6 s (87 irreducible k-points) to 15 s (1,183 irreducible k-points) on 4 vCPUs (AMD EPYC), summing to 34 s.", "Together these used 18 vCPU-minutes."]}}